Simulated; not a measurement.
{"stack_from_the_bottom_up": "Ta-terminated rock-salt TaN(111) | W(110)", "subject": "The electrical resistance and the adhesion of a clean, sharp join of two conductors, as at the floor of a via in a chip's wiring.", "series": ["Sharp joins of W and rock-salt TaN (what changes is their faces or their orientation, and with those the strains of the match)", "Sharp joins with Ta-terminated rock-salt TaN(111) (what changes is the other conductor, and with it the match of the lattices)", "Sharp joins with W(110) (what changes is the other conductor, and with it the match of the lattices)"], "method": {"structure": "Plane-wave PAW r²SCAN in our DFT code, at 0 K, with a smooth cutoff centred on 510 eV and no spin–orbit coupling. The slab has 70 atoms and 42 Å², with vacuum beyond it and a dipole correction. Its crystals share one plane lattice, at which each bulk was relaxed along the normal. Each lead's outer planes keep that bulk's spacing, and the upper ones move as one block. The rest was relaxed with 20 k-points in the plane and 0.2 eV of Gaussian smearing, without spin.", "search": "The learned potentials PET-MAD-XS and PET-MAD proposed forms, in 360 relaxations and short anneals. Those varied each crystal's translation and twin, and the number of each lead's atoms at its face (by whole formula units), which come from or go to its bulk. 2 of 2 independent searches ended within 0.01 J/m² of PET-MAD's lowest. r²SCAN relaxed 3 forms, and the lowest that kept both leads' crystals whole is given. The faces, their terminations and orientation, and the repeat were chosen, and not searched. The interfaces were kept sharp, so mixing and reaction weren't tried. A separate search, which let N move, follows the structure.", "resistance": "Landauer transmission at zero bias between two semi-infinite perfect crystals, from plane-wave PAW DFT in our DFT code, in r²SCAN, PBEsol, LAK (the meta-GGA of Lebeda, Aschebrock and Kümmel) and PBEsol+SOC (with spin–orbit coupling), all on one structure. The junction's potential comes from a slab of 145 atoms, with about 15 Å or more of each crystal, k-points that span 38 Å or more, a Gaussian smearing of 0.1 eV and no search for lower electronic states. Each crystal's potential comes from a bulk run of its own. The plane waves fade out smoothly around 510 eV in r²SCAN, 480 eV in PBEsol, 570 eV in LAK and 480 eV in PBEsol+SOC. The conductance per area, G, is averaged over the electrons' energies at 300 K, with the atoms at rest, and is summed over 110 inequivalent k-points in r²SCAN, on a fixed mesh of 18×12. With G₁ and G₂ the perfect crystals' ballistic conductances, the specific resistance is 1/G − (1/G₁ + 1/G₂)/2, a formula that takes the arriving electrons' directions to be randomised. 1 fΩ m² is 10⁻¹⁵ Ω m².", "adhesion": "The work of adhesion parts two materials. A bare lead is left with a perfect, pure face, for which any atoms come from or go to its bulk. Each half keeps the stack's plane lattice, and was shaken and relaxed by r²SCAN, with no search for reconstructions. The energies are single points with 40 k-points and 0.15 eV of smearing, extrapolated to none, each with a search for lower electronic states, which tries other magnetic orders in r²SCAN only. PBEsol and RPBE use r²SCAN's structures, scaled evenly to their own mean volume of the two leads."}, "checks_and_errors": {"resistance": "This method missed its lab check. On sharp joins of 27 pairs of elemental metals, the main method differed from the resistances measured in cold, mostly sputtered multilayers by a factor of 1.8 on average, with 16 too high, and several off by over threefold. A magnet counted by a quarter of the sum of its two spins' resistances. Without the 4 pairs that mix most in those samples the mean factor was 1.6. Where two pairs' measurements differ by over 75%, it ordered them rightly 83% of the time. Through a layer of h-BN it was many orders of magnitude under the one measurement, whose transferred sheet may not have been in clean contact. We found no usable measurement for a conducting liner, a residue or a compound's join. As a second code, SIESTA with TBtrans repeated 88 of our smaller junctions in PBEsol, on the same structures and by the same formula. Of those, 53 had a liner or residue, and 81 were drawn at random. It gave no result on 2 more. It hadn't finished 2 more. Our DFT code's whole resistance differed from SIESTA's by a median 1.9%, and by at most 17%.", "adhesion": "Works of adhesion missed our lab check, on 12 similar pairs, nearly all with Cu. Clean cells at 0 K differed from the measurements, most of which were made hot, by 99% of their size on average (10 too high).", "our_tests_of_these_stacks": "In 12 stacks, longer leads with refined k-points moved the resistance by under 4%, but by 9% through graphene. In eight, denser k-points moved the work by under 1%. Relaxing 4 Å more of each lead moved the work by up to 3%, and the resistance by up to 4% in six joins and by 5, 9 and 21% through three crystalline films. In 12 joins drawn at random, a search of twice the effort from another seed found a form over 0.01 J/m² lower once, by 0.02 J/m². Another orientation can change both values far more. ", "limits": "A real join is often rough, mixed or contaminated. A small repeat has no widely spaced misfit dislocations, and fixes the crystals' orientation and strain. Rock-salt TaN is an exception to that test of the relaxed depth. The given work keeps TaN's Ta face ideal, both in the stack and bare, though the bare face is only a local minimum. "}, "layers_in_r²SCAN": {"lower TaN": {"crystal": "rock salt", "surface_cells": 5, "principal_strains_in_the_plane_percent": [1.0, -0.1], "strain_along_the_normal_percent": -0.6}, "upper W": {"crystal": "bcc", "surface_cells": 6, "principal_strains_in_the_plane_percent": [0.1, -0.9], "strain_along_the_normal_percent": 0.4, "least_angle_between_its_closest_rows_of_metal_atoms_and_those_of_the_crystal_below_deg": 19}, "atoms_added_to_the_lower_and_the_upper_lead's_perfect_face": [0, 0]}, "resistance": {"by_method": {"r²SCAN": {"conductance_per_fOhm_m2": 0.3691, "perfect_crystal's_ballistic_conductance_per_fOhm_m2": {"lower TaN": 1.68, "upper W": 0.833}, "percent_of_channels_reflected": {"lower TaN": 78.0, "upper W": 55.7}, "percent_that_must_reflect_for_want_of_a_channel_at_the_same_wavevector_of_this_cell": {"lower TaN": 51.0, "upper W": 1.0}, "change_in_the_resistance_on_every_other_k_point_percent": -1.6}, "PBEsol": {"conductance_per_fOhm_m2": 0.3974, "perfect_crystal's_ballistic_conductance_per_fOhm_m2": {"lower TaN": 1.68, "upper W": 0.909}, "percent_of_channels_reflected": {"lower TaN": 76.4, "upper W": 56.3}, "percent_that_must_reflect_for_want_of_a_channel_at_the_same_wavevector_of_this_cell": {"lower TaN": 46.0, "upper W": 1.0}, "change_in_the_resistance_on_every_other_k_point_percent": -2.2}, "LAK": {"conductance_per_fOhm_m2": 0.3331, "perfect_crystal's_ballistic_conductance_per_fOhm_m2": {"lower TaN": 1.67, "upper W": 0.716}, "percent_of_channels_reflected": {"lower TaN": 80.1, "upper W": 53.5}, "percent_that_must_reflect_for_want_of_a_channel_at_the_same_wavevector_of_this_cell": {"lower TaN": 57.0, "upper W": 0.0}, "change_in_the_resistance_on_every_other_k_point_percent": -1.3}, "PBEsol+SOC": {"conductance_per_fOhm_m2": 0.3479, "perfect_crystal's_ballistic_conductance_per_fOhm_m2": {"lower TaN": 1.57, "upper W": 0.757}, "percent_of_channels_reflected": {"lower TaN": 77.9, "upper W": 54.0}, "percent_that_must_reflect_for_want_of_a_channel_at_the_same_wavevector_of_this_cell": {"lower TaN": 52.0, "upper W": 0.0}, "change_in_the_resistance_on_every_other_k_point_percent": 1.7}}, "range_across_methods_as_percent_of_their_mean": 18.2, "what_it_adds_to_a_via_of_10_by_10_nm_in_r²SCAN_ohm": 18.1, "specific_resistance_if_the_join_scattered_every_electron_at_random_from_r²SCAN's_leads_fOhm_m2": 0.898, "from_a_separate_search_with_only_the_TaN's_outer_two_planes_free": {"form": "It's that search's lowest form with whole leads, and its interface may differ from the given form's.", "atoms_added_to_the_lower_and_the_upper_lead's_perfect_face": [0, 0]}}, "adhesion": {"lower TaN | upper W": {"work_of_adhesion_J_m2": {"r²SCAN": 5.54, "PBEsol": 5.65, "RPBE": 4.86}, "work_functions_of_the_parted_faces_in_r²SCAN_eV": {"lower half": 4.95, "upper half": 4.86}}}, "other_low_forms": [{"r²SCAN_energy_over_the_given_form_J_m2": 0.03}], "with_copper_for_comparison": {"Ta-terminated rock-salt TaN(111) | Cu(111)": {"work_of_adhesion_J_m2": {"r²SCAN": 3.99, "PBEsol": 4.25, "RPBE": 3.27}, "notes": ["These values are for the TaN's ideal Ta face. The lowest form that we found with N moved out from beneath such a face (2 N, where each plane has 9 sites) is 0.26 J/m² lower in r²SCAN (6% of that interface's work). Its resistance in fΩ m² is 1.72 in r²SCAN, 1.6 in PBEsol and 1.77 in LAK. Parting that form where it has such N takes 3.04 J/m² in r²SCAN, counted to bare TaN that keeps the moved N, and not to the ideal bare face, which mostly lies higher.", "It's that search's lowest form with whole leads, and its interface may differ from the given form's."]}, "Cu(111) | W(110)": {"work_of_adhesion_J_m2": {"r²SCAN": 3.84, "PBEsol": 4.06, "RPBE": 3.1}}}, "bonds_and_charges_in_r²SCAN": {"lower TaN | upper W": {"spacing_of_the_two_first_layers_A": 2.4, "their_ranges_of_heights_A": [0.16, 0.04], "pairs_of_the_two_materials": {"N-W": {"shortest_A": 3.78}, "Ta-W": {"shortest_A": 2.64, "within_3.48_A": {"per_nm2": 37.9, "mean_A": 3.0}}}, "atoms_at_the_interface": {"lower TaN": {"Ta": {"atoms": 5, "mean_bader_charge_e": 1.1}}, "upper W": {"W": {"atoms": 6, "mean_bader_charge_e": -0.18}}}}, "the leads' deeper relaxed planes": {"lower TaN": {"N": {"atoms": 10, "mean_bader_charge_e": -1.84}, "Ta": {"atoms": 10, "mean_bader_charge_e": 1.84}}, "upper W": {"W": {"atoms": 12, "mean_bader_charge_e": 0.01}}}, "net_bader_charge_e_per_nm2": {"lower TaN": 2.6, "upper W": -2.6}}, "notes": ["These values are for the TaN's ideal Ta face. The lowest form that we found with N moved out from beneath such a face (1 N, where each plane has 5 sites) is 0.37 J/m² lower in r²SCAN (7% of that interface's work). Its resistance in fΩ m² is 1.88 in r²SCAN, 1.75 in PBEsol and 2.1 in LAK. Parting that form where it has such N takes 4.85 J/m² in r²SCAN, counted to bare TaN that keeps the moved N, and not to the ideal bare face, which mostly lies higher."], "structure": {"about": "The relaxed slab. Its first 15 atoms and its next 12 are perfect crystal, which the lower and the upper lead continue.", "cell_A": [[5.4368, 0.0, 0.0], [-2.7184, 7.7673, 0.0], [0.0, 0.0, 34.0]], "atoms_A": [["N", 2.758, 4.66, 9.022], ["N", 0.039, 0.0, 9.022], ["N", 0.039, 3.107, 9.022], ["N", 0.039, 6.214, 9.022], ["N", 2.758, 1.553, 9.022], ["Ta", 0.952, 4.66, 7.761], ["Ta", 3.67, 0.0, 7.761], ["Ta", 3.67, 3.107, 7.761], ["Ta", -1.766, 6.214, 7.761], ["Ta", 0.952, 1.553, 7.761], ["N", 1.865, 6.214, 6.5], ["N", 4.583, 1.553, 6.5], ["N", -0.854, 4.66, 6.5], ["N", 1.865, 0.0, 6.5], ["N", 1.865, 3.107, 6.5], ["W", 1.555, 7.503, 24.576], ["W", -1.163, 7.503, 24.576], ["W", 0.649, 4.914, 24.576], ["W", 3.368, 4.914, 24.576], ["W", -0.257, 2.325, 24.576], ["W", 2.461, 2.325, 24.576], ["W", 3.368, 1.03, 26.825], ["W", 0.649, 1.03, 26.825], ["W", -0.257, 6.209, 26.825], ["W", 2.461, 6.209, 26.825], ["W", -1.163, 3.619, 26.825], ["W", 1.555, 3.619, 26.825], ["Ta", 1.35, 7.717, 15.511], ["Ta", 3.778, 2.999, 15.356], ["Ta", -1.499, 6.204, 15.42], ["Ta", 1.341, 1.582, 15.35], ["Ta", 1.132, 4.75, 15.462], ["N", -0.507, 1.501, 14.203], ["N", -0.606, 4.63, 14.203], ["N", -0.539, 7.756, 14.236], ["N", 1.91, 3.234, 14.046], ["N", 1.942, 6.194, 14.047], ["Ta", 3.068, 1.648, 12.995], ["Ta", 3.029, 4.692, 12.962], ["Ta", -2.347, 7.678, 12.937], ["Ta", 0.055, 3.098, 12.819], ["Ta", 0.043, 6.258, 12.821], ["N", 3.624, 3.151, 11.489], ["N", -1.814, 6.143, 11.454], ["N", 1.172, 1.535, 11.75], ["N", 1.143, 4.683, 11.757], ["N", 3.869, 0.044, 11.74], ["Ta", 1.727, 3.096, 10.339], ["Ta", 1.735, 6.237, 10.316], ["Ta", 4.752, 1.593, 10.401], ["Ta", -0.651, 4.658, 10.365], ["Ta", -0.721, 7.717, 10.41], ["W", -1.115, 3.683, 17.843], ["W", 1.616, 3.556, 17.804], ["W", 3.306, 1.082, 17.812], ["W", 0.584, 0.983, 17.817], ["W", -0.22, 6.203, 17.818], ["W", 2.447, 6.206, 17.842], ["W", 3.374, 4.915, 20.083], ["W", 0.662, 4.919, 20.091], ["W", 2.458, 2.32, 20.076], ["W", -0.259, 2.324, 20.086], ["W", -1.166, 7.504, 20.089], ["W", 1.544, 7.497, 20.082], ["W", 2.461, 6.207, 22.326], ["W", -0.259, 6.208, 22.324], ["W", 1.557, 3.62, 22.325], ["W", -1.163, 3.617, 22.319], ["W", 0.646, 1.028, 22.318], ["W", 3.366, 1.028, 22.328]]}, "forms_with_N_moved_into_an_interface": {"method": "A separate search moved N from the plane just beneath the Ta face into the interface, and left vacancies. An N counts as moved if it ends beyond the outer Ta plane's mean height. In 225 relaxations, the learned potentials PET-MAD-XS and PET-MAD varied how many moved, their places and the crystals' translation. r²SCAN relaxed their lowest form for 2 counts of moved N. N wasn't taken from deeper planes or dissolved in a neighbour, so a lower form may well exist, and no barrier was calculated. The single points, transmissions and partings are made as for the given form, and the last two only where this one is lower.", "r²SCAN_energy_over_the_lowest_ideal_form_on_the_relaxations'_k_points_J_m2": {"1 N": -0.37, "2 N": -0.35}, "the_lowest": {"form": "At lower TaN | upper W, 1 N, for a plane's 5, lies 1.1 Å beyond the mean height of the TaN's outer Ta plane, and 2.1 Å from the nearest atom (W) of the other material.", "single_point_energy_over_the_given_form_J_m2": {"r²SCAN": -0.37, "PBEsol": -0.38, "RPBE": -0.34}, "work_of_adhesion_with_the_moved_N_left_on_the_TaN_J_m2": {"lower TaN | upper W": {"r²SCAN": 4.85, "PBEsol": 5.08, "RPBE": 4.17}}, "notes": ["Its work is counted to a bare face that keeps that N, whereas the given form's is counted to the ideal one. So it can be the smaller though this stack is lower, and a cut that takes the N from the TaN wasn't tried.", "The TaN's distortion and the other material's face can change too, so the changes in energy and resistance needn't be the moved N's alone."], "structure": {"about": "The relaxed slab. Its first 15 atoms and its next 12 are perfect crystal, which the lower and the upper lead continue.", "cell_A": [[5.4368, 0.0, 0.0], [-2.7184, 7.7673, 0.0], [0.0, 0.0, 34.0]], "atoms_A": [["N", 2.758, 4.66, 9.022], ["N", 0.039, 0.0, 9.022], ["N", 0.039, 3.107, 9.022], ["N", 0.039, 6.214, 9.022], ["N", 2.758, 1.553, 9.022], ["Ta", 0.952, 4.66, 7.761], ["Ta", 3.67, 0.0, 7.761], ["Ta", 3.67, 3.107, 7.761], ["Ta", -1.766, 6.214, 7.761], ["Ta", 0.952, 1.553, 7.761], ["N", 1.865, 6.214, 6.5], ["N", 4.583, 1.553, 6.5], ["N", -0.854, 4.66, 6.5], ["N", 1.865, 0.0, 6.5], ["N", 1.865, 3.107, 6.5], ["W", 3.403, 0.028, 24.576], ["W", 0.684, 0.028, 24.576], ["W", -0.222, 5.207, 24.576], ["W", 2.497, 5.207, 24.576], ["W", 4.309, 2.617, 24.576], ["W", 1.591, 2.617, 24.576], ["W", 2.497, 1.323, 26.825], ["W", -0.222, 1.323, 26.825], ["W", -1.128, 6.501, 26.825], ["W", 1.591, 6.501, 26.825], ["W", 3.403, 3.912, 26.825], ["W", 0.684, 3.912, 26.825], ["Ta", 3.655, 0.07, 15.451], ["Ta", 3.822, 3.12, 15.391], ["Ta", -1.773, 6.209, 15.254], ["Ta", 1.012, 1.642, 15.357], ["Ta", 0.984, 4.785, 15.302], ["N", 4.677, 1.5, 14.088], ["N", -0.821, 4.768, 16.478], ["N", 1.821, 0.055, 14.094], ["N", 1.919, 3.175, 14.152], ["N", 1.886, 6.345, 14.015], ["Ta", 2.868, 1.601, 12.974], ["Ta", 2.987, 4.672, 12.974], ["Ta", 0.111, 0.004, 12.66], ["Ta", -0.011, 3.298, 13.0], ["Ta", 0.016, 6.157, 12.945], ["N", 3.676, 3.098, 11.57], ["N", -1.722, 6.12, 11.518], ["N", 1.028, 1.736, 11.76], ["N", 1.083, 4.692, 11.723], ["N", 3.59, 0.053, 11.603], ["Ta", 1.751, 3.153, 10.314], ["Ta", 1.831, 6.251, 10.353], ["Ta", 4.74, 1.555, 10.351], ["Ta", -0.679, 4.625, 10.338], ["Ta", 1.735, 0.075, 10.384], ["W", 3.261, 3.944, 17.896], ["W", 0.61, 3.876, 17.831], ["W", 2.496, 1.337, 17.781], ["W", -0.223, 1.335, 17.799], ["W", -0.986, 6.492, 17.816], ["W", 1.733, 6.523, 17.79], ["W", 2.489, 5.213, 20.082], ["W", -0.216, 5.212, 20.088], ["W", 1.585, 2.601, 20.096], ["W", 4.301, 2.613, 20.083], ["W", 0.701, 0.031, 20.083], ["W", 3.422, 0.036, 20.061], ["W", 1.588, 6.503, 22.324], ["W", -1.126, 6.506, 22.317], ["W", 0.685, 3.91, 22.326], ["W", 3.405, 3.911, 22.326], ["W", -0.224, 1.317, 22.323], ["W", 2.498, 1.321, 22.326]]}}}, "run_times": ["r²SCAN relaxation of a bulk crystal, in our DFT code, 2 runs (1 to 2 atoms): 4 to 6 s each on 8 vCPUs (AMD EPYC).", "r²SCAN relaxation of the bulk crystals on their common plane lattice, in our DFT code (2 atoms): 49 s on 16 vCPUs (Intel Xeon 6975P-C).", "search for the stack's forms with the learned potentials PET-MAD-XS and PET-MAD, 4 runs (70 atoms): 293 to 428 s each on 16 vCPUs (AMD EPYC, Intel Xeon).", "r²SCAN relaxation of the stack, in our DFT code, 4 runs (70 atoms): 970 to 1,181 s each on 16 vCPUs (AMD EPYC, Intel Xeon, Intel Xeon 6975P-C).", "r²SCAN single point, in our DFT code, 8 runs (30 to 70 atoms): 307 to 5,961 s each on 16 vCPUs (AMD EPYC, AMD EPYC 9755, Intel Xeon, Intel Xeon 6975P-C).", "r²SCAN relaxation of one of the parted halves, in our DFT code, 3 runs (30 to 40 atoms): 71 to 115 s each on 16 vCPUs (AMD EPYC, AMD EPYC 9755).", "PBEsol relaxation of a bulk crystal, in our DFT code, 2 runs (1 to 2 atoms): 8 to 12 s each on 16 vCPUs (AMD EPYC).", "PBEsol single point, in our DFT code, 6 runs (30 to 70 atoms): 150 to 1,430 s each on 16 vCPUs (AMD EPYC, Intel Xeon).", "RPBE relaxation of a bulk crystal, in our DFT code, 2 runs (1 to 2 atoms): 7 to 11 s each on 16 vCPUs (AMD EPYC).", "RPBE single point, in our DFT code, 6 runs (30 to 70 atoms): 156 to 2,132 s each on 16 vCPUs (AMD EPYC, AMD EPYC 9755, Intel Xeon, Intel Xeon 6975P-C).", "r²SCAN transmission in our DFT code, 2 runs (145 atoms): 1,333 to 1,687 s each on 32 vCPUs (AMD EPYC, AMD EPYC 9755).", "PBEsol transmission in our DFT code (145 atoms): 1,593 s on 32 vCPUs (AMD EPYC 9755).", "LAK transmission in our DFT code (145 atoms): 2,321 s on 32 vCPUs (Intel Xeon).", "PBEsol+SOC transmission in our DFT code, 2 runs (130 to 145 atoms): 283 to 349 s each on one H100.", "search for forms with N moved into an interface with the learned potentials PET-MAD-XS and PET-MAD (70 atoms): 169 s on 16 vCPUs (Intel Xeon).", "r²SCAN relaxation of the stack, in our DFT code, 2 runs (70 atoms): 30 s each on one H100.", "r²SCAN relaxation of one of the parted halves, in our DFT code (40 atoms): 12 s on one H100.", "r²SCAN transmission in our DFT code, 2 runs (130 to 145 atoms): 69 to 73 s each on one H100.", "PBEsol transmission in our DFT code, 2 runs (130 to 145 atoms): 61 to 65 s each on one H100.", "LAK transmission in our DFT code, 2 runs (130 to 145 atoms): 78 to 82 s each on one H100."]}